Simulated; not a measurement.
{"formula": "Ba3Hf2O7", "space_group": "I4/mmm", "property": "point defect", "of": {"defect": "Al on Hf's site"}, "method": {"name": "r²SCAN supercell at one k-point, searched from several starting structures in PBEsol, relaxed in VASP, given its energies by single points in our DFT code, corrected for its size, and set against HSE06's band edges", "program": "VASP 6.6.1 for the supercells' structures, with our DFT code for their energies, our DFT code for the band edges and the permittivity, and pydefect 0.10.1 for the correction", "known_error": "Twenty-four acceptors' levels were 0.26 eV from measured ones on average, and mostly too deep, and localised holes were up to 0.8 eV too deep; formation energies were 0.5 eV off for Schottky and Frenkel pairs, nearly all in halides, and a like calculation of neutral oxygen vacancies was 0.8 eV off. All those tests but the oxygen vacancies' had VASP's energies for the supercells, and not our DFT code's. The cells weren't relaxed again in our DFT code, which would usually change the energies only slightly. A capture's relaxation and emission peak are more sensitive to that."}, "notes": ["Charges from +1 to −1 were calculated, in a supercell of 108 atoms whose images lie 12.5 Å apart. There, at one mean-value k-point, away from Γ, VASP relaxed ten defect structures with PBEsol, and then, with r²SCAN, the best at each charge that the defect held. A relaxation stops, often at its first step in the second functional, once it is predicted to gain under 4 meV more in the first or 8 meV in the second, and that gain is counted. One that runs out of steps may have up to 50 meV left. The size correction (after Kumagai and Oba) uses a static permittivity of 22 to 34 by axis.", "The remaining notes are on the crystal's structure and ground state.", "The gap in r²SCAN is typically 20 to 30% too narrow, by our tests."], "caution": "Some of these results are doubtful; see the notes after them.", "structure": {"cell": {"a": 4.174, "c": 21.815}, "sites": [["Ba", "2a", 0, 0, 0], ["Ba", "4e", 0, 0, 0.1861], ["Hf", "4e", 0, 0, 0.4032], ["O", "2b", 0, 0, 0.5], ["O", "4e", 0, 0, 0.3078], ["O", "8g", 0, 0.5, 0.0958]], "relaxed_in": "r²SCAN", "starting_structure": "a calculated one from the Materials Project"}, "values": {"host_band_gap_eV": 5.19, "stable_charges": [0, -1], "further_charges_may_be_stable": true, "transition_levels": [{"charges": "0/-1", "above_valence_band_eV": 1.15, "below_conduction_band_eV": 4.04, "kind": "hole localised at the defect"}], "formation_energy_with_fermi_level_at_valence_band_top_eV": {"0": 1.48, "-1": 2.62}, "formation_energy_with_fermi_level_in_mid_gap_eV": 0.03, "growth_for_these_energies": {"favours_the_defect": "most", "chemical_potentials_from_elements_at_0_K_eV": {"Al": -7.19, "Hf": -10.41}, "in_equilibrium_with": ["O₂ gas at 1000 K and 1 bar", "solid Ba₃Al₄O₉ (structure by analogy)", "solid Ba₄Al₂O₇ from the Materials Project"]}, "unpaired_electrons": {"0": 1, "-1": 0}, "capture_of_a_carrier": {"charge_before": 0, "captures": "electron", "zero_phonon_line_eV": 4.04, "relaxation_energy_eV": 0.99, "mean_phonon_energy_meV": 52, "huang_rhys_factor": 19.2, "classical_barrier_to_nonradiative_capture_eV": 2.33, "emission_peak_if_radiative_eV": 3.04, "emission_width_at_300_K_eV": 0.61}}, "ground_state": {"method": "r²SCAN", "program": "our DFT code", "energy_above_hull_meV_per_atom": 0, "magnetic_order": "none"}, "notes_on_the_results": {"notes": ["Aligned by the mean electrostatic potential, HSE06's valence-band top lies 0.71 eV below r²SCAN's, and its conduction-band bottom 0.33 eV above r²SCAN's, whose gap is 4.14 eV with the supercell's settings. These values leave out spin–orbit coupling, which narrows the ground state's gap by 0.04 eV. Unless it is said below, a deep level stays put while those edges move, so its depth changes by that edge's shift.", "The formation energies and levels are from single points in our DFT code with r²SCAN, at the same k-point, on the structures that VASP relaxed: the perfect cell's and the defect's at charges of +1, 0 and −1, and also as the trapped hole distorts it. The elements' energies are our DFT code's too, as the chemical potentials are. The structures, the spins, the orbitals that decide which states count and the relaxation that follows a capture are VASP's. So are r²SCAN's own gap and band edges above, and the energy by which the perfect crystal traps a carrier, which therefore compares only roughly with the energies here.", "At the level (0/−1) the hole is localised on a single O (one with 1 Al and 5 Ba neighbours). Its energy is taken from the orbital that it empties, in the distorted cell with that orbital filled, since r²SCAN would spread it out, and moves with the valence-band top from r²SCAN to HSE06. It isn't known whether the defect can turn positive, since no starting structure put a second hole into the first one's distortion.", "At a charge of −1, it has 6 O at 1.97 to 2.05 Å, where Hf had 6 O at 2.08 to 2.11 Å. At a charge of 0 the defect has the localised hole. 69% of its orbital is on one O, with 20% in all on two more O nearby. The first O's bond to Al, of 1.97 Å, shortens by 0.03 Å, and its 5 bonds to Ba, of 2.79 to 2.85 Å, lengthen by between 0.08 and 0.20 Å.", "At a charge of 0 the defect can capture an electron from the conduction-band bottom, which frees 4.04 eV. The atoms then move, by 3.0 amu^½ Å in mass-weighted distance, and give 0.99 eV to phonons, so the emission peaks at 3.04 eV. Of that relaxation, 0.35 eV is the correction for the cell's size, mostly for the ions' polarisation beyond it. The motion and its forces are only those within the cell. By the forces that set off that motion, the phonons' mean energy is 52 meV, and so the Huang–Rhys factor is 19. That makes the band 0.53 eV wide at half its height in the cold, and 0.61 eV at 300 K. The two states' parabolas cross 2.3 eV up, which is the classical barrier to capture without light. Any error in HSE06's gap passes into these energies. Stiff modes rule the phonons' mean energy, so the Huang–Rhys factor is a lower bound. In our tests in GaN, this method's emission peaks were 0.15 to 0.9 eV too low.", "At a charge of +1, r²SCAN's own state would be stable. It is left out, since this method can't put a further hole's energy on the same footing as the trapped first one's, so the defect may well turn positive.", "These further numbers aren't settled. A state at a charge of +1 isn't counted, since this method can't put a further, loosely held hole on the same footing as the trapped first one. If it is counted, then by r²SCAN's own states, at +1, 0 and −1, without the trapped one, (+1/0) lies 0.80 eV above the valence-band top.", "By this method a hole also traps itself in the perfect crystal, by 0.48 eV, so no more than the rest of its depth binds it to the defect.", "O₂ is taken as no richer than at 1000 K and 1 bar, and all else is at 0 K. With the Fermi level less than 2.56 eV below the conduction-band bottom its energy is below zero, so it would form until it had pushed the Fermi level back.", "Only the nearest neighbours are listed, so longer bonds may be left out. HSE06 often makes so wide a gap too narrow, by a few tenths of an eV or, in the widest, by over 2 eV, so levels may lie further from one edge or both than is given, and one just inside the true gap may be missed. The edges' error also passes into the formation energies of charged states, and of those with a shallow or localised carrier."]}, "run_times": {"this_property": ["Our DFT code, r²SCAN single point, 6 runs: from 14 s (12 atoms, 64 k-points) to 7.1 min (108 atoms, 1 k-point, spin-polarised, charged cell) on 4 vCPUs, summing to 18 min.", "Our DFT code, HSE06 single point with band energies (12 atoms, 25 k-points, bands at 5 k-points): 24 s on 16 vCPUs (AMD EPYC).", "Our DFT code, r²SCAN single point with band energies (12 atoms, 147 k-points, bands at 4 k-points): 14 s on 4 vCPUs (Intel Xeon Platinum 8488C).", "Our DFT code, r²SCAN DFPT Γ-point phonons, permittivity and Born charges with their ground state (12 atoms, 64 k-points, further k-points of its own for the field's response): 27 s on 16 vCPUs (Intel Xeon).", "pydefect, finite-size charge corrections, 19 runs: 2 to 4 s each on 4 vCPUs, summing to 47 s.", "Our DFT code, r²SCAN single point with band energies (12 atoms, 147 k-points, bands at 19 k-points): 28 s on 4 vCPUs (Intel Xeon).", "Its runs, timed or not, include those on the perfect crystal, and any on an element, but not those behind its hull of competing phases."]}}